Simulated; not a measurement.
{"formula": "Y2(CN2)3", "space_group": "C2/m", "property": "phonon spectrum", "method": {"name": "harmonic phonons by finite displacements in r²SCAN", "program": "The DFT code for the forces and phonopy 4.13 for the interpolation, with our own scripts for the force constants and sums", "known_error": "In our tests of r²SCAN on insulators without moments, the highest optical frequency at Γ, without any longitudinal shift, was typically 1.3% from the measured one (91 crystals) and the entropy at 298 K 1.2% (62), with nine in ten within about 6 and 4%, but one soft polar mode was 30% too low."}, "notes": ["The force constants are from frozen waves at 14 distinct wavevectors, on a superlattice that is at least 12 Å across.", "The LO–TO splitting is from Born charges and ε∞ found by perturbation theory with r²SCAN.", "The optical frequencies at Γ are without the shift of the longitudinal modes.", "The sums over the modes are given whether or not the crystal survives to each temperature, and leave out anharmonicity and thermal expansion.", "An instability between the calculated wavevectors could be missed, as could a weak one to a uniform strain.", "The Debye temperature is that of a Debye spectrum with the same mean frequency, and can lie far from the usual one, which rests on the sound waves.", "Wavevectors q are in the reciprocal axes of the conventional cell.", "The remaining notes are on the crystal's structure and ground state.", "The gap in r²SCAN is typically 20 to 30% too narrow, by our tests."], "caution": "Some of these results are doubtful; see the notes after them.", "structure": {"cell": {"a": 14.299, "b": 3.779, "c": 5.22, "beta": 95.95}, "sites": [["Y", "4i", 0.1342, 0, 0.5704], ["C", "2a", 0, 0, 0], ["C", "4i", 0.3284, 0, 0.9057], ["N", "4i", 0.0118, 0, 0.2354], ["N", "4i", 0.31, 0, 0.6682], ["N", "4i", 0.3434, 0, 0.1377]], "relaxed_in": "r²SCAN", "starting_structure": "a calculated one from the Materials Cloud three-dimensional crystals database, as copied in the data set Massive Atomic Diversity"}, "values": {"has_imaginary_modes": false, "highest_frequency_cm-1": 2264, "optical_frequencies_at_gamma_cm-1": [110, 123, 180, 188, 192, 208, 220, 242, 258, 267, 279, 288, 308, 316, 319, 329, 360, 380, 625, 634, 662, 677, 687, 718, 1327, 1336, 1357, 2039, 2074, 2103], "highest_longitudinal_frequency_at_gamma_cm-1": 2261, "frequencies_at_zone_boundary_cm-1": {"q = (0, 0, 1/2)": [64, 75, 113, 131, 159, 168, 211, 221, 231, 253, 268, 269, 278, 294, 305, 332, 335, 346, 347, 363, 405, 624, 633, 663, 678, 688, 711, 1319, 1322, 1348, 2072, 2105, 2264], "q = (1, 0, 0)": [65, 67, 78, 92, 138, 157, 181, 188, 229, 230, 246, 255, 267, 278, 287, 311, 325, 326, 347, 381, 403, 626, 659, 662, 676, 688, 729, 1326, 1338, 1357, 2036, 2093, 2095], "q = (1, 0, 1/2)": [82, 107, 130, 131, 140, 197, 207, 216, 221, 230, 264, 271, 283, 291, 319, 321, 334, 337, 346, 384, 392, 625, 643, 657, 677, 688, 711, 1318, 1324, 1346, 2053, 2183, 2197], "q = (1/2, 1/2, 0)": [86, 111, 129, 143, 182, 194, 221, 226, 236, 240, 242, 249, 266, 276, 286, 311, 319, 324, 355, 359, 390, 624, 645, 657, 685, 703, 721, 1329, 1329, 1355, 2031, 2083, 2083], "q = (1/2, 1/2, 1/2)": [112, 122, 134, 162, 166, 166, 188, 209, 228, 247, 258, 267, 287, 293, 310, 321, 325, 337, 341, 399, 440, 623, 646, 657, 684, 694, 714, 1321, 1321, 1343, 2082, 2087, 2098]}, "dispersion_cm-1": {"(ζ, 0, 0)": {"ζ = 0": [0, 0, 0, 110, 123, 180, 188, 194, 208, 242, 250, 258, 267, 288, 291, 308, 319, 329, 360, 365, 403, 625, 659, 662, 677, 687, 729, 1327, 1336, 1357, 2039, 2074, 2111], "ζ = 1/2": [36, 41, 77, 104, 106, 181, 188, 195, 210, 238, 243, 257, 270, 284, 288, 310, 321, 328, 351, 376, 403, 626, 659, 662, 677, 688, 729, 1327, 1337, 1357, 2037, 2081, 2106], "ζ = 1": [65, 67, 78, 92, 138, 157, 181, 188, 229, 230, 246, 255, 267, 278, 287, 311, 325, 326, 347, 381, 403, 626, 659, 662, 676, 688, 729, 1326, 1338, 1357, 2036, 2093, 2095]}, "(0, ζ, 0)": {"ζ = 0": [0, 0, 0, 110, 123, 188, 192, 193, 208, 220, 242, 267, 279, 288, 308, 316, 319, 329, 360, 364, 380, 633, 634, 662, 687, 700, 718, 1327, 1336, 1357, 2039, 2074, 2103], "ζ = 1/2": [86, 114, 124, 144, 183, 193, 219, 228, 236, 241, 241, 245, 273, 276, 283, 310, 316, 327, 355, 359, 390, 624, 645, 658, 685, 703, 721, 1329, 1329, 1355, 2031, 2083, 2083], "ζ = 1": [65, 67, 78, 92, 138, 157, 181, 188, 229, 230, 246, 255, 267, 278, 287, 311, 325, 326, 347, 381, 403, 626, 659, 662, 676, 688, 729, 1326, 1338, 1357, 2036, 2093, 2095]}, "(0, 0, ζ)": {"ζ = 0": [0, 0, 0, 110, 123, 180, 188, 194, 208, 221, 242, 258, 267, 288, 308, 316, 319, 329, 360, 374, 420, 625, 635, 662, 677, 687, 718, 1329, 1336, 1357, 2040, 2074, 2261], "ζ = 1/4*": [44, 46, 113, 149, 155, 168, 186, 211, 215, 233, 260, 265, 278, 285, 306, 309, 331, 334, 346, 384, 405, 625, 634, 663, 678, 688, 715, 1324, 1328, 1353, 2056, 2091, 2263], "ζ = 1/2": [64, 75, 113, 131, 159, 168, 211, 221, 231, 253, 268, 269, 278, 294, 305, 332, 335, 346, 347, 363, 405, 624, 633, 663, 678, 688, 711, 1319, 1322, 1348, 2072, 2105, 2264]}}, "density_of_states": {"bin_width_cm-1": 200, "percent_of_modes": [21, 41, 2, 18, 0, 0, 9, 0, 0, 0, 9, 1]}, "mean_frequency_cm-1": 590, "mean_frequency_by_element_cm-1": {"Y": 176, "C": 871, "N": 587}, "debye_temperature_of_the_mean_frequency_K": 1131, "widest_gap_cm-1": 673, "branch_groups": [{"branches": 21, "range_cm-1": [0, 440], "kinetic_energy_percent": {"N": 57, "Y": 29, "C": 14}}, {"branches": 3, "range_cm-1": [621, 664], "kinetic_energy_percent": {"C": 66, "N": 34}}, {"branches": 2, "range_cm-1": [676, 704], "kinetic_energy_percent": {"C": 63, "N": 37}}, {"branches": 1, "range_cm-1": [711, 729], "kinetic_energy_percent": {"C": 61, "N": 39}}, {"branches": 3, "range_cm-1": [1318, 1358], "kinetic_energy_percent": {"N": 99}}, {"branches": 3, "range_cm-1": [2031, 2264], "kinetic_energy_percent": {"C": 71, "N": 29}}], "zero_point_energy_meV_per_atom": 109.6, "vibrational_free_energy_meV_per_atom": {"50 K": 110, "100 K": 108, "200 K": 101, "298 K": 87, "600 K": 14, "1000 K": -132}, "vibrational_entropy_J_per_K_mol_atoms": {"50 K": 0.8, "100 K": 3.7, "200 K": 10.6, "298 K": 16.4, "600 K": 29.3, "1000 K": 40.4}, "isochoric_heat_capacity_J_per_K_mol_atoms": {"50 K": 2.0, "100 K": 6.8, "200 K": 13.0, "298 K": 16.2, "600 K": 20.5, "1000 K": 22.7}, "isochoric_specific_heat_at_298_K_J_per_g_K": 0.597, "mean_on_site_force_constant_N_per_m": {"Y": 195, "C": 891, "N": 510}, "rms_displacement_along_one_axis_at_298_K_Å": null, "rms_displacement_along_one_axis_at_0_K_Å": null, "rms_displacement_by_axis_at_298_K_Å": null}, "ground_state": {"method": "r²SCAN", "program": "dft", "energy_above_hull_meV_per_atom": 0, "magnetic_order": "none"}, "notes_on_the_results": {"notes": ["No mode is imaginary at the wavevectors that were calculated. Between them the interpolation dips to 10i cm⁻¹ in a few modes, which is probably its own error. Calculated directly at q = (1/8, 1/8, 0), where it gave 9i, the lowest mode is 31 cm⁻¹.", "The zone's boundary is listed only where a wave doubles the cell. The softest mode there has 74% of its kinetic energy on Y and 26% on N, and moves the atoms mostly along b. Y moves furthest.", "The displacements are unsettled and may be far off, and the sums at 50 to 200 K are less sure than the rest, since they rest on the longest waves, which the interpolation makes too soft.", "The dispersion's lines are in the reciprocal axes of the conventional cell, and run from Γ up to the wave that doubles the primitive cell. A point with * is interpolated, which is least sure for the lowest branches, and can make a real mode imaginary. At ζ = 0 the longitudinal modes have their shift for that direction. Here the interpolation may well make the lowest modes too soft."]}, "run_times": {"this_property": ["r²SCAN single point, 2 runs (11 atoms): 13 s (256 k-points) and 25 s (160 k-points) on 4 vCPUs (AMD EPYC).", "r²SCAN single point, 223 runs: from 7 s (11 atoms, 256 k-points) to 43 s (88 atoms, 20 k-points) on 16 vCPUs, summing to 89 min.", "r²SCAN DFPT permittivity and Born charges with their ground state (11 atoms, 135 k-points, further k-points of its own for the field's response): 9 s on 16 vCPUs (Intel Xeon).", "phonopy, phonon spectrum and thermal properties from given force constants (11 atoms): 5 s on 4 vCPUs (AMD EPYC).", "phonopy, phonon density of states from given force constants (11 atoms): 3 s on 4 vCPUs (AMD EPYC).", "phonopy, phonon dispersion from given force constants (11 atoms): 1 s on 4 vCPUs (AMD EPYC).", "Together these used 24 vCPU-hours."]}}